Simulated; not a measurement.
{"formula": "Ba2Cu2CmNbO8", "space_group": "P4/mmm", "property": "electric field gradients and quadrupole couplings", "method": {"name": "r²SCAN+U (U = 3 eV on Cu)", "program": "dft", "known_error": "In our tests on 74 crystals, none a known magnet or with a U, 83 quadrupole couplings lay typically 10% from the measured ones, but small ones can be far off, and in four salts with nearly degenerate d orbitals Fe's Mössbauer splittings were mostly 1.6 to 3 times too large."}, "notes": ["The gradients are for atoms at rest. Vzz is the tensor's principal value of largest size. A coupling is the size of eQVzz/h, for the isotope's tabulated quadrupole moment Q (Stone, IAEA, INDC(NDS)-0833, 2021). A site's number counts its element's sites in the structure's order.", "Spin–orbit coupling is left out, which can move the gradients at and beside Cm. In our tests it moved some heavy elements' by next to nothing, and Bi's in Bi₂Se₃ by over half.", "The gradients are those of the magnetic state, whose order, uneven filling of the orbitals or slight distortion can give a site a gradient or an asymmetry that the structure's symmetry forbids. Where it makes a site's atoms differ, the largest is given. An NQR line leaves out the hyperfine field of that order, which would split it.", "The remaining notes are on the crystal's structure and ground state.", "Nearly all the compounds of Cm from which the hull is built are copies of like elements' compounds, so a missing competing phase is likelier than usual.", "The ground state's band edges weren't searched for again with spin–orbit coupling, so its gap with that may be too wide. The ground state's two gaps alone don't show whether spin–orbit coupling has inverted the bands.", "In our tests on ten oxides and oxychlorides of divalent Cu, the gap in r²SCAN with a U missed measured ones by 0.4 eV on average, and was from 1.0 too narrow to 0.4 too wide.", "With spin–orbit coupling a gap in r²SCAN+U is usually too narrow, unless the bands are inverted, so it needn't be nearer the real one than the gap without.", "r²SCAN+U can choose the wrong magnetic order, or give one to a crystal that really has none."], "caution": "The crystal's structure or ground state is in some doubt; see the notes after the results.", "values": {"sites": {"Ba": {"Vzz_1e21_V_per_m2": 3.54, "asymmetry": 0.0, "isotope": "137Ba", "quadrupole_coupling_size_MHz": 20.2, "highest_NQR_line_MHz": 10.1}, "Cu": {"Vzz_1e21_V_per_m2": -12.6, "asymmetry": 0.01, "Vzz_axis": "along c", "isotope": "63Cu", "quadrupole_coupling_size_MHz": 66.9, "highest_NQR_line_MHz": 33.4}, "Cm": {"Vzz_1e21_V_per_m2": null}, "Nb": {"Vzz_1e21_V_per_m2": -7.19, "asymmetry": 0.0, "isotope": "93Nb", "quadrupole_coupling_size_MHz": 55.7, "highest_NQR_line_MHz": 9.28}, "O1": {"Vzz_1e21_V_per_m2": -1.25, "asymmetry": 0.19, "isotope": "17O", "quadrupole_coupling_size_MHz": 0.776, "highest_NQR_line_MHz": 0.231}, "O2": {"Vzz_1e21_V_per_m2": -0.029, "asymmetry": 0.02, "isotope": "17O", "quadrupole_coupling_size_MHz": 0.018, "highest_NQR_line_MHz": 0.005}, "O3": {"Vzz_1e21_V_per_m2": 10.1, "asymmetry": 0.18, "isotope": "17O", "quadrupole_coupling_size_MHz": 6.26, "highest_NQR_line_MHz": 1.87}}}, "structure": {"cell": {"a": 3.963, "c": 11.954}, "sites": [["Ba", "2g", 0, 0, 0.3042], ["Cu", "2h", 0.5, 0.5, 0.141], ["Cm", "1a", 0, 0, 0], ["Nb", "1d", 0.5, 0.5, 0.5], ["O", "2e", 0, 0.5, 0.5], ["O", "2h", 0.5, 0.5, 0.3359], ["O", "4i", 0, 0.5, 0.1253]], "relaxed_in": "r²SCAN+U (U = 3 eV on Cu)", "starting_structure": "a guess, made by putting other elements into another crystal's structure, with its cell estimated from like compounds, by learned potentials and a fit to DFT's volumes"}, "ground_state": {"method": "r²SCAN+U", "program": "dft", "energy_above_hull_meV_per_atom": 0, "magnetic_order": "antiferromagnetic"}, "notes_on_the_results": {"notes": ["In 10²¹ V/m², Vzz comes out as −10.6 (asymmetry 0.00) at Cm. That isn't given as a value, since the f shell may be partly filled, and this calculation can't be relied on for which of its orbitals are filled.", "By Löwdin's projections, Cu's d orbitals hold 9.33 electrons, and dxy + dx²−y² − (dxz + dyz)/2 − dz² is −0.56, with z along the axis of Vzz. These counts move charge from anions to cations, so they compare only between sites with like neighbours, and to about 0.03 electron. A positive imbalance makes Vzz more positive, but uneven p orbitals, which aren't counted, often outweigh it.", "The remaining notes are on the crystal's structure and ground state.", "The electrons with a U may settle in several states, and this is the lowest that a search found in this cell."]}, "run_times": {"this_property": ["r²SCAN+U single point with electric field gradients (28 atoms, 100 k-points, spin-polarised): 2.1 min on 16 vCPUs (Intel Xeon).", "r²SCAN+U single point (28 atoms, 100 k-points, spin-polarised): 50 s on 16 vCPUs (AMD EPYC).", "Together these used 47 vCPU-minutes."]}}